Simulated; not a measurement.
{"series": "Fe in place of In at the dislocations of InP", "what_changes": "the dislocation", "about": "These values are gathered from the members' own records, and the series may have further members that aren't given here. A pair of members is compared in the methods that have both. The methods disagree on it if two put it in opposite orders, each by more than any stated margin, and it's otherwise too close to tell if one is within that margin. Signs are counted likewise. A percentage is null where the mean size is within the margin. Agreement between methods doesn't show that they're right.", "quantities": [{"quantity": "the binding energy at the best place found, with the Fermi level at mid-gap unless a note says otherwise, in eV (positive for attraction)", "methods_and_checks": ["Plane-wave PAW DFT, on periodic arrays of dislocations 1 to 4 nm apart. r²SCAN relaxed the structures, and the other methods are single points. This kind of calculation missed its small check against measurements. In Si, r²SCAN binds neutral O 44% and neutral B 90% more strongly than measured, and neutral Au 53% more weakly, though measurements average over sites. A weaker check of sites, mostly against images of nitride alloys, passed with 9 of 10: in eight cases in GaN, AlN and diamond (four from one experiment) r²SCAN puts the solute on the observed side of the core, as its size alone would, and in GaN it picks the dislocation that gathers more Al, but not the one that gathers more Mg. Binding energies in other hosts, and the charge levels, are unchecked."], "members": [{"member": "30° Shockley partial (In core)", "note": "Its charge is +1 at the core and −1 in the perfect crystal. Its Fermi level is 65% of the way up the gap. Its record lists doubts.", "r²SCAN": 0.58, "HSE06": 0.7}, {"member": "30° Shockley partial (P core)", "note": "Its charge is −1 at the core and −1 in the perfect crystal. Its record lists doubts."}, {"member": "90° Shockley partial (In core; double period)", "note": "Its charge is +1 at the core and −1 in the perfect crystal. Its Fermi level is 64% of the way up the gap. Its record lists doubts."}, {"member": "90° Shockley partial (P core; double period)", "note": "Its charge is −1 at the core and −1 in the perfect crystal. Its record lists doubts."}, {"member": "perfect 60° dislocation (In core)", "note": "Its charge is 0 at the core and −1 in the perfect crystal.", "HSE06": 0.34, "dielectric-dependent r²SCAN hybrid": 0.49}, {"member": "perfect 60° dislocation (P core)", "note": "Its charge is +1 at the core and −1 in the perfect crystal. Its Fermi level is 63% of the way up the gap. Its record lists doubts.", "r²SCAN": 0.43, "HSE06": 0.44, "dielectric-dependent r²SCAN hybrid": 0.28}, {"member": "Lomer edge dislocation (In core)", "note": "Its charge is 0 at the core and −1 in the perfect crystal. Its record lists doubts.", "r²SCAN": 0.64, "HSE06": 0.37}, {"member": "Lomer edge dislocation (P core)", "note": "Its charge is −1 at the core and −1 in the perfect crystal. Its record lists doubts.", "dielectric-dependent r²SCAN hybrid": 0.6}, {"member": "perfect screw dislocation (glide set)", "note": "Its charge is +1 at the core and −1 in the perfect crystal.", "r²SCAN": 0.42, "HSE06": 0.7}]}]}